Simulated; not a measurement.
{"formula": "SnTe", "space_group": "Fm-3m", "property": "relaxed structure and ground state", "method": {"name": "BEEF-vdW", "program": "VASP 6.6.1", "in_general": "The crystal is relaxed with density functional theory in VASP, a plane-wave PAW code, using BEEF-vdW, a nonlocal van der Waals functional that was trained on molecules, solids and surfaces, with spin. DFT starts from a learned potential's guess (PET-MAD or PET-OMat) where that lies near the starting structure, and from the starting structure too where the guess goes far. A few collinear magnetic orders are tried wherever a moment survives, and the relaxation keeps the starting symmetry unless such an order lowers it. All this is at 0 K, for perfectly ordered crystals, without zero-point energy, spin–orbit coupling or a Hubbard U. VASP gives the energies, forces and stresses, and our own optimiser moves the atoms and the cell, with the stress corrected for the finite cutoff.", "caveats": ["Spin–orbit coupling, which is left out, may narrow or close this gap. In our tests on 257 tellurides, pooled over methods from PBE and r²SCAN to hybrids and G₀W₀, it took 0.2 eV off the gap in the median, and up to 0.6."]}, "structure": {"cell": {"a": 6.484}, "sites": [["Sn", "4a", 0, 0, 0], ["Te", "4b", 0.5, 0.5, 0.5]], "relaxed_in": "BEEF-vdW", "starting_structure": "a measured one from the Crystallography Open Database", "before_relaxation": {"space_group": "Fm-3m", "cell": {"a": 6.32}, "sites": [["Sn", "4a", 0, 0, 0], ["Te", "4b", 0.5, 0.5, 0.5]]}}, "values": {"volume_Å3_per_atom": 34.08, "density_g_per_cm3": 6.0, "formation_energy_eV_per_atom": -0.295, "band_gap_eV": 0.24, "least_direct_gap_eV": 0.24, "magnetic_order": "none"}, "measured": ["Measured at an unlisted temperature: a = 6.320 Å (Russian Journal of Inorganic Chemistry 31, 729, 1986; COD 4031692). The relaxed volume is 8.0% larger."], "notes_on_the_results": {"notes": ["Relaxed SnTe: space group Fm-3m, 2 atoms in the primitive cell, 34.08 Å³ per atom, 6.00 g/cm³", "Neighbours: Sn has 6 Te at 3.24 Å [SnTe₆ octahedron]. Te has 6 Sn at 3.24 Å.", "Formation energy: −0.295 eV per atom, from grey Sn (space group Fd-3m) and trigonal Te (space group P3_121).", "Magnetism: no moments survive from a start with parallel spins.", "Band gap (BEEF-vdW): 0.24 eV, direct, at L. Spin–orbit coupling, which is left out, may narrow or close this gap. In our tests on 257 tellurides, pooled over methods from PBE and r²SCAN to hybrids and G₀W₀, it took 0.2 eV off the gap in the median, and up to 0.6."]}, "run_times": {"this_calculation": ["VASP, BEEF-vdW single point (2 atoms, 4×4×4 k-mesh, spin-polarised, light settings): 17 s on 16 vCPUs (AMD EPYC).", "The learned potential PET-OMat, finite-difference Hessian to precondition DFT's relaxation, 2 runs (2 atoms): 9 to 11 s each on 4 vCPUs (AMD EPYC).", "VASP, BEEF-vdW relaxation, 2 runs (2 atoms, 3 steps): 40 s (5×5×5 k-mesh) and 45 s (7×7×7 k-mesh) on 16 vCPUs (AMD EPYC).", "VASP, BEEF-vdW single point with band energies (2 atoms, 7×7×7 k-mesh, bands at 90 k-points): 28 s on 16 vCPUs (AMD EPYC).", "Together these used 36 vCPU-minutes."]}}